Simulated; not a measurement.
{"series": "On α-AlF₃(01-12) with one added AlF₃ unit, a compound of Si hands one Cl to one Al atom, and leaves with one of the surface's halogen atoms", "what_changes": "the ligands that stay", "about": "These values are gathered from the members' own records, and the series may have further members that aren't given here. A pair of members is compared in the methods that have both. The methods disagree on it if two put it in opposite orders, each by more than any stated margin, and it's otherwise too close to tell if one is within that margin. Signs are counted likewise. A percentage is null where the mean size is within the margin. Agreement between methods doesn't show that they're right.", "quantities": [{"quantity": "the barrier from the lowest earlier minimum on the surface to the saddle, in eV", "methods_and_checks": ["A model of a step in thermal atomic layer etching. Materials and reagents are varied systematically, so this pair needn't be a known or workable etch. A star marks what is bound to the surface. Each gas is the one written molecule, though some would condense or form dimers, as those of Al and Ga do strongly. Plane-wave PAW DFT on slabs in the DFT code, with no zero-point terms. A learned potential proposed the structures, r²SCAN+rVV10 converged them, and any other method is a single point on those. This sort missed our check against the temperatures at which chlorosilanes begin to exchange Cl for F on fluoride powders, which tests only an order. Over 14 cases, the path's highest point over the free reagent in r²SCAN+rVV10 put 16 of 22 like pairs (73%) in the measured order, where the mark was 75% and chance gives 50%. No other reagent or sort of surface was tested. Si(CH₃)₄, which doesn't react, lay above SiCl₄ on 5 of the 5 fluorides that have both values, where the mark was 5 of 6. No single step's measured barrier was found. RPBE has no dispersion term, so can put a state that dispersion binds, as it does a large adsorbed molecule, far too high. The methods' agreement is therefore also counted without it. A search with twice the effort and another seed led DFT to a highest saddle or a product over 0.1 eV lower in 8 of 28 repeated cases (by up to 1.19 eV), and to another sort of outcome in 3. On bare oxides alone, it found a lower one in 4 of 7. "], "members": [{"member": "SiCl(CH₃)₃", "note": "F* + SiCl(CH₃)₃ → Cl* + SiF(CH₃)₃. Si goes to a terminal F of the same Al atom. Its own record lists a doubt. It counts from the gas bound at another site.", "r²SCAN+rVV10": 1.86, "HSE06-D3(BJ)": 1.84, "rev-vdW-DF2": 1.71, "RPBE": 1.22, "ωB97M-V": 1.83}, {"member": "SiCl₂(CH₃)₂", "note": "F* + SiCl₂(CH₃)₂ → Cl* + SiFCl(CH₃)₂. Si goes to a terminal F of the same Al atom. Its own record lists a doubt. It counts from the gas bound at another site.", "r²SCAN+rVV10": 1.67, "HSE06-D3(BJ)": 1.66, "rev-vdW-DF2": 1.53, "RPBE": 1.05, "ωB97M-V": 1.65}, {"member": "SiCl₃(CH₃)", "note": "F* + SiCl₃(CH₃) → Cl* + SiFCl₂(CH₃). Si goes to a terminal F of the same Al atom. Its own record lists a doubt. It counts from the gas bound at another site.", "r²SCAN+rVV10": 1.59, "HSE06-D3(BJ)": 1.59, "rev-vdW-DF2": 1.49, "RPBE": 1.08, "ωB97M-V": 1.6}, {"member": "SiCl₄", "note": "F* + SiCl₄ → Cl* + SiFCl₃. Si goes to a bridging F of the same Al atom. In r²SCAN+rVV10 this path's own products lie 0.2 eV above the saddle. No path was converged up to one of its minima, so a higher saddle may lie there. Its own record lists a doubt. It counts from the gas bound at another site.", "r²SCAN+rVV10": 1.25, "HSE06-D3(BJ)": 1.29, "rev-vdW-DF2": 1.2, "RPBE": 1.33, "ωB97M-V": 1.19}, {"member": "SiFCl₃", "note": "F* + SiFCl₃ → Cl* + SiF₂Cl₂. Si goes to a bridging F of the same Al atom. In r²SCAN+rVV10 this path's own products lie 0.5 eV above the saddle. No path was converged up to one of its minima, so a higher saddle may lie there. Its own record lists a doubt. It counts from the gas bound at another site. Its saddle is very loose, or another motion's.", "r²SCAN+rVV10": 1.38, "HSE06-D3(BJ)": 1.45, "rev-vdW-DF2": 1.34, "RPBE": 1.54, "ωB97M-V": 1.33}, {"member": "SiF₂Cl₂", "note": "F* + SiF₂Cl₂ → Cl* + SiF₃Cl. Si goes to a bridging F of the same Al atom. In r²SCAN+rVV10 this path's own products lie 0.4 eV above the saddle. No path was converged up to one of its minima, so a higher saddle may lie there. Its own record lists a doubt. It counts from the gas bound at another site. ", "r²SCAN+rVV10": 1.46, "HSE06-D3(BJ)": 1.49, "rev-vdW-DF2": 1.37, "RPBE": 1.47, "ωB97M-V": 1.46}, {"member": "SiHCl(CH₃)₂", "note": "F* + SiHCl(CH₃)₂ → Cl* + SiHF(CH₃)₂. Si goes to a bridging F of the same Al atom.", "r²SCAN+rVV10": 1.34, "HSE06-D3(BJ)": 1.42, "rev-vdW-DF2": 1.23, "RPBE": 1.35, "ωB97M-V": 1.32}], "agreement": {"margin": 0.03, "all methods but RPBE": {"on_each_member's_sign": {"agree": 7, "disagree": 0}, "on_each_pair's_order": {"agree": 18, "disagree": 0, "too_close_to_tell": 3}}, "all methods": {"on_each_member's_sign": {"agree": 7, "disagree": 0}, "on_each_pair's_order": {"agree": 5, "disagree": 13, "too_close_to_tell": 3}}, "HSE06-D3(BJ) against r²SCAN+rVV10": {"on_each_member's_sign": {"agree": 7, "disagree": 0}, "on_each_pair's_order": {"agree": 20, "disagree": 0, "too_close_to_tell": 1}, "mean_difference": 0.0271, "mean_absolute_difference_as_percent_of_the_mean_size": 2.4, "mean_absolute_difference_in_changes_between_members_as_percent_of_their_mean_size": 18.5}, "rev-vdW-DF2 against r²SCAN+rVV10": {"on_each_member's_sign": {"agree": 7, "disagree": 0}, "on_each_pair's_order": {"agree": 19, "disagree": 0, "too_close_to_tell": 2}, "mean_difference": -0.0971, "mean_absolute_difference_as_percent_of_the_mean_size": 6.4, "mean_absolute_difference_in_changes_between_members_as_percent_of_their_mean_size": 19.6}, "ωB97M-V against r²SCAN+rVV10": {"on_each_member's_sign": {"agree": 7, "disagree": 0}, "on_each_pair's_order": {"agree": 20, "disagree": 0, "too_close_to_tell": 1}, "mean_difference": -0.0243, "mean_absolute_difference_as_percent_of_the_mean_size": 1.8, "mean_absolute_difference_in_changes_between_members_as_percent_of_their_mean_size": 11.9}, "RPBE against r²SCAN+rVV10": {"on_each_member's_sign": {"agree": 7, "disagree": 0}, "on_each_pair's_order": {"agree": 6, "disagree": 13, "too_close_to_tell": 2}, "mean_difference": -0.216, "mean_absolute_difference_as_percent_of_the_mean_size": 19.2, "mean_absolute_difference_in_changes_between_members_as_percent_of_their_mean_size": 160.0}}}, {"quantity": "the largest rise on the whole way from the reactants to the products, any desorption included, in eV", "methods_and_checks": ["A model of a step in thermal atomic layer etching. Materials and reagents are varied systematically, so this pair needn't be a known or workable etch. A star marks what is bound to the surface. Each gas is the one written molecule, though some would condense or form dimers, as those of Al and Ga do strongly. Plane-wave PAW DFT on slabs in the DFT code, with no zero-point terms. A learned potential proposed the structures, r²SCAN+rVV10 converged them, and any other method is a single point on those. This sort missed our check against the temperatures at which chlorosilanes begin to exchange Cl for F on fluoride powders, which tests only an order. Over 14 cases, the path's highest point over the free reagent in r²SCAN+rVV10 put 16 of 22 like pairs (73%) in the measured order, where the mark was 75% and chance gives 50%. No other reagent or sort of surface was tested. Si(CH₃)₄, which doesn't react, lay above SiCl₄ on 5 of the 5 fluorides that have both values, where the mark was 5 of 6. No single step's measured barrier was found. RPBE has no dispersion term, so can put a state that dispersion binds, as it does a large adsorbed molecule, far too high. The methods' agreement is therefore also counted without it. A search with twice the effort and another seed led DFT to a highest saddle or a product over 0.1 eV lower in 8 of 28 repeated cases (by up to 1.19 eV), and to another sort of outcome in 3. On bare oxides alone, it found a lower one in 4 of 7. "], "members": [{"member": "SiCl(CH₃)₃", "note": "F* + SiCl(CH₃)₃ → Cl* + SiF(CH₃)₃. Si goes to a terminal F of the same Al atom. Its own record lists a doubt. It counts from the gas bound at another site.", "r²SCAN+rVV10": 1.86, "HSE06-D3(BJ)": 1.84, "rev-vdW-DF2": 1.71, "RPBE": 1.26, "ωB97M-V": 1.83}, {"member": "SiCl₂(CH₃)₂", "note": "F* + SiCl₂(CH₃)₂ → Cl* + SiFCl(CH₃)₂. Si goes to a terminal F of the same Al atom. Its own record lists a doubt. It counts from the gas bound at another site.", "r²SCAN+rVV10": 1.67, "HSE06-D3(BJ)": 1.66, "rev-vdW-DF2": 1.53, "RPBE": 1.29, "ωB97M-V": 1.65}, {"member": "SiCl₃(CH₃)", "note": "F* + SiCl₃(CH₃) → Cl* + SiFCl₂(CH₃). Si goes to a terminal F of the same Al atom. Its own record lists a doubt. It counts from the gas bound at another site.", "r²SCAN+rVV10": 1.59, "HSE06-D3(BJ)": 1.59, "rev-vdW-DF2": 1.49, "RPBE": 1.39, "ωB97M-V": 1.6}, {"member": "SiCl₄", "note": "F* + SiCl₄ → Cl* + SiFCl₃. Si goes to a bridging F of the same Al atom. In r²SCAN+rVV10 this path's own products lie 0.2 eV above the saddle. No path was converged up to one of its minima, so a higher saddle may lie there. Its path ends far above the lowest product."}, {"member": "SiFCl₃", "note": "F* + SiFCl₃ → Cl* + SiF₂Cl₂. Si goes to a bridging F of the same Al atom. In r²SCAN+rVV10 this path's own products lie 0.5 eV above the saddle. No path was converged up to one of its minima, so a higher saddle may lie there. Its path ends far above the lowest product."}, {"member": "SiF₂Cl₂", "note": "F* + SiF₂Cl₂ → Cl* + SiF₃Cl. Si goes to a bridging F of the same Al atom. In r²SCAN+rVV10 this path's own products lie 0.4 eV above the saddle. No path was converged up to one of its minima, so a higher saddle may lie there. Its path ends far above the lowest product."}, {"member": "SiHCl(CH₃)₂", "note": "F* + SiHCl(CH₃)₂ → Cl* + SiHF(CH₃)₂. Si goes to a bridging F of the same Al atom. In r²SCAN+rVV10 it is the leaving molecule's desorption (with any later settling of the surface), after the exchange, from the most strongly bound state that a separate search found, into which no path was calculated. Along the path alone it's 1.34 eV.", "r²SCAN+rVV10": 1.62, "HSE06-D3(BJ)": 1.52, "rev-vdW-DF2": 1.4, "RPBE": 1.35, "ωB97M-V": 1.6}], "agreement": {"margin": 0.03, "all methods but RPBE": {"on_each_member's_sign": {"agree": 4, "disagree": 0}, "on_each_pair's_order": {"agree": 5, "disagree": 0, "too_close_to_tell": 1}}, "all methods": {"on_each_member's_sign": {"agree": 4, "disagree": 0}, "on_each_pair's_order": {"agree": 0, "disagree": 4, "too_close_to_tell": 2}}, "HSE06-D3(BJ) against r²SCAN+rVV10": {"on_each_member's_sign": {"agree": 4, "disagree": 0}, "on_each_pair's_order": {"agree": 5, "disagree": 0, "too_close_to_tell": 1}, "mean_difference": -0.0325, "mean_absolute_difference_as_percent_of_the_mean_size": 1.9, "mean_absolute_difference_in_changes_between_members_as_percent_of_their_mean_size": 36.0}, "rev-vdW-DF2 against r²SCAN+rVV10": {"on_each_member's_sign": {"agree": 4, "disagree": 0}, "on_each_pair's_order": {"agree": 5, "disagree": 0, "too_close_to_tell": 1}, "mean_difference": -0.153, "mean_absolute_difference_as_percent_of_the_mean_size": 9.1, "mean_absolute_difference_in_changes_between_members_as_percent_of_their_mean_size": 43.0}, "ωB97M-V against r²SCAN+rVV10": {"on_each_member's_sign": {"agree": 4, "disagree": 0}, "on_each_pair's_order": {"agree": 5, "disagree": 0, "too_close_to_tell": 1}, "mean_difference": -0.015, "mean_absolute_difference_as_percent_of_the_mean_size": 1.2, "mean_absolute_difference_in_changes_between_members_as_percent_of_their_mean_size": 14.0}, "RPBE against r²SCAN+rVV10": {"on_each_member's_sign": {"agree": 4, "disagree": 0}, "on_each_pair's_order": {"agree": 0, "disagree": 4, "too_close_to_tell": 2}, "mean_difference": -0.363, "mean_absolute_difference_as_percent_of_the_mean_size": 21.5, "mean_absolute_difference_in_changes_between_members_as_percent_of_their_mean_size": 152.3}}}, {"quantity": "the saddle's energy from the gas, in eV", "methods_and_checks": ["A model of a step in thermal atomic layer etching. Materials and reagents are varied systematically, so this pair needn't be a known or workable etch. A star marks what is bound to the surface. Each gas is the one written molecule, though some would condense or form dimers, as those of Al and Ga do strongly. Plane-wave PAW DFT on slabs in the DFT code, with no zero-point terms. A learned potential proposed the structures, r²SCAN+rVV10 converged them, and any other method is a single point on those. This sort missed our check against the temperatures at which chlorosilanes begin to exchange Cl for F on fluoride powders, which tests only an order. Over 14 cases, the path's highest point over the free reagent in r²SCAN+rVV10 put 16 of 22 like pairs (73%) in the measured order, where the mark was 75% and chance gives 50%. No other reagent or sort of surface was tested. Si(CH₃)₄, which doesn't react, lay above SiCl₄ on 5 of the 5 fluorides that have both values, where the mark was 5 of 6. No single step's measured barrier was found. RPBE has no dispersion term, so can put a state that dispersion binds, as it does a large adsorbed molecule, far too high. The methods' agreement is therefore also counted without it. A search with twice the effort and another seed led DFT to a highest saddle or a product over 0.1 eV lower in 8 of 28 repeated cases (by up to 1.19 eV), and to another sort of outcome in 3. On bare oxides alone, it found a lower one in 4 of 7. "], "members": [{"member": "SiCl(CH₃)₃", "note": "F* + SiCl(CH₃)₃ → Cl* + SiF(CH₃)₃. Si goes to a terminal F of the same Al atom. Its own record lists a doubt.", "r²SCAN+rVV10": 0.71, "HSE06-D3(BJ)": 0.76, "rev-vdW-DF2": 0.75, "RPBE": 1.26, "ωB97M-V": 0.7}, {"member": "SiCl₂(CH₃)₂", "note": "F* + SiCl₂(CH₃)₂ → Cl* + SiFCl(CH₃)₂. Si goes to a terminal F of the same Al atom. Its own record lists a doubt.", "r²SCAN+rVV10": 0.7, "HSE06-D3(BJ)": 0.75, "rev-vdW-DF2": 0.74, "RPBE": 1.29, "ωB97M-V": 0.7}, {"member": "SiCl₃(CH₃)", "note": "F* + SiCl₃(CH₃) → Cl* + SiFCl₂(CH₃). Si goes to a terminal F of the same Al atom. Its own record lists a doubt.", "r²SCAN+rVV10": 0.77, "HSE06-D3(BJ)": 0.82, "rev-vdW-DF2": 0.84, "RPBE": 1.39, "ωB97M-V": 0.8}, {"member": "SiCl₄", "note": "F* + SiCl₄ → Cl* + SiFCl₃. Si goes to a bridging F of the same Al atom. In r²SCAN+rVV10 this path's own products lie 0.2 eV above the saddle. No path was converged up to one of its minima, so a higher saddle may lie there. Its own record lists a doubt.", "r²SCAN+rVV10": 0.54, "HSE06-D3(BJ)": 0.62, "rev-vdW-DF2": 0.67, "RPBE": 1.78, "ωB97M-V": 0.49}, {"member": "SiFCl₃", "note": "F* + SiFCl₃ → Cl* + SiF₂Cl₂. Si goes to a bridging F of the same Al atom. In r²SCAN+rVV10 this path's own products lie 0.5 eV above the saddle. No path was converged up to one of its minima, so a higher saddle may lie there. Its own record lists a doubt. Its saddle is very loose, or another motion's.", "r²SCAN+rVV10": 0.22, "HSE06-D3(BJ)": 0.37, "rev-vdW-DF2": 0.41, "RPBE": 1.47, "ωB97M-V": 0.19}, {"member": "SiF₂Cl₂", "note": "F* + SiF₂Cl₂ → Cl* + SiF₃Cl. Si goes to a bridging F of the same Al atom. In r²SCAN+rVV10 this path's own products lie 0.4 eV above the saddle. No path was converged up to one of its minima, so a higher saddle may lie there. Its own record lists a doubt. ", "r²SCAN+rVV10": 0.34, "HSE06-D3(BJ)": 0.48, "rev-vdW-DF2": 0.49, "RPBE": 1.4, "ωB97M-V": 0.38}, {"member": "SiHCl(CH₃)₂", "note": "F* + SiHCl(CH₃)₂ → Cl* + SiHF(CH₃)₂. Si goes to a bridging F of the same Al atom.", "r²SCAN+rVV10": 0.24, "HSE06-D3(BJ)": 0.36, "rev-vdW-DF2": 0.28, "RPBE": 1.27, "ωB97M-V": 0.27}], "agreement": {"margin": 0.03, "all methods but RPBE": {"on_each_member's_sign": {"agree": 7, "disagree": 0}, "on_each_pair's_order": {"agree": 19, "disagree": 1, "too_close_to_tell": 1}}, "all methods": {"on_each_member's_sign": {"agree": 7, "disagree": 0}, "on_each_pair's_order": {"agree": 7, "disagree": 10, "too_close_to_tell": 4}}, "HSE06-D3(BJ) against r²SCAN+rVV10": {"on_each_member's_sign": {"agree": 7, "disagree": 0}, "on_each_pair's_order": {"agree": 19, "disagree": 0, "too_close_to_tell": 2}, "mean_difference": 0.0914, "mean_absolute_difference_as_percent_of_the_mean_size": 18.2, "mean_absolute_difference_in_changes_between_members_as_percent_of_their_mean_size": 18.6}, "rev-vdW-DF2 against r²SCAN+rVV10": {"on_each_member's_sign": {"agree": 7, "disagree": 0}, "on_each_pair's_order": {"agree": 19, "disagree": 0, "too_close_to_tell": 2}, "mean_difference": 0.0943, "mean_absolute_difference_as_percent_of_the_mean_size": 18.8, "mean_absolute_difference_in_changes_between_members_as_percent_of_their_mean_size": 25.8}, "ωB97M-V against r²SCAN+rVV10": {"on_each_member's_sign": {"agree": 7, "disagree": 0}, "on_each_pair's_order": {"agree": 19, "disagree": 0, "too_close_to_tell": 2}, "mean_difference": 0.00143, "mean_absolute_difference_as_percent_of_the_mean_size": 5.4, "mean_absolute_difference_in_changes_between_members_as_percent_of_their_mean_size": 14.6}, "RPBE against r²SCAN+rVV10": {"on_each_member's_sign": {"agree": 7, "disagree": 0}, "on_each_pair's_order": {"agree": 7, "disagree": 9, "too_close_to_tell": 5}, "mean_difference": 0.906, "mean_absolute_difference_as_percent_of_the_mean_size": 180.1, "mean_absolute_difference_in_changes_between_members_as_percent_of_their_mean_size": 130.2}}}, {"quantity": "the adsorption energy, in eV", "methods_and_checks": ["A model of a step in thermal atomic layer etching. Materials and reagents are varied systematically, so this pair needn't be a known or workable etch. A star marks what is bound to the surface. Each gas is the one written molecule, though some would condense or form dimers, as those of Al and Ga do strongly. Plane-wave PAW DFT on slabs in the DFT code, with no zero-point terms. A learned potential proposed the structures, r²SCAN+rVV10 converged them, and any other method is a single point on those. This sort missed our check against the temperatures at which chlorosilanes begin to exchange Cl for F on fluoride powders, which tests only an order. Over 14 cases, the path's highest point over the free reagent in r²SCAN+rVV10 put 16 of 22 like pairs (73%) in the measured order, where the mark was 75% and chance gives 50%. No other reagent or sort of surface was tested. Si(CH₃)₄, which doesn't react, lay above SiCl₄ on 5 of the 5 fluorides that have both values, where the mark was 5 of 6. No single step's measured barrier was found. RPBE has no dispersion term, so can put a state that dispersion binds, as it does a large adsorbed molecule, far too high. The methods' agreement is therefore also counted without it. A search with twice the effort and another seed led DFT to a highest saddle or a product over 0.1 eV lower in 8 of 28 repeated cases (by up to 1.19 eV), and to another sort of outcome in 3. On bare oxides alone, it found a lower one in 4 of 7. "], "members": [{"member": "SiCl(CH₃)₃", "note": "F* + SiCl(CH₃)₃ → Cl* + SiF(CH₃)₃. Its own record lists a doubt.", "r²SCAN+rVV10": -1.15, "HSE06-D3(BJ)": -1.09, "rev-vdW-DF2": -0.96, "RPBE": 0.04, "ωB97M-V": -1.13}, {"member": "SiCl₂(CH₃)₂", "note": "F* + SiCl₂(CH₃)₂ → Cl* + SiFCl(CH₃)₂. Its own record lists a doubt.", "r²SCAN+rVV10": -0.96, "HSE06-D3(BJ)": -0.91, "rev-vdW-DF2": -0.79, "RPBE": 0.25, "ωB97M-V": -0.95}, {"member": "SiCl₃(CH₃)", "note": "F* + SiCl₃(CH₃) → Cl* + SiFCl₂(CH₃). Its own record lists a doubt.", "r²SCAN+rVV10": -0.82, "HSE06-D3(BJ)": -0.77, "rev-vdW-DF2": -0.64, "RPBE": 0.32, "ωB97M-V": -0.8}, {"member": "SiCl₄", "note": "F* + SiCl₄ → Cl* + SiFCl₃. Its own record lists a doubt.", "r²SCAN+rVV10": -0.71, "HSE06-D3(BJ)": -0.67, "rev-vdW-DF2": -0.53, "RPBE": 0.46, "ωB97M-V": -0.7}, {"member": "SiFCl₃", "note": "F* + SiFCl₃ → Cl* + SiF₂Cl₂. Its own record lists a doubt.", "r²SCAN+rVV10": -1.16, "HSE06-D3(BJ)": -1.08, "rev-vdW-DF2": -0.93, "RPBE": -0.07, "ωB97M-V": -1.14}, {"member": "SiF₂Cl₂", "note": "F* + SiF₂Cl₂ → Cl* + SiF₃Cl. Its own record lists a doubt.", "r²SCAN+rVV10": -1.12, "HSE06-D3(BJ)": -1.0, "rev-vdW-DF2": -0.87, "RPBE": -0.08, "ωB97M-V": -1.08}, {"member": "SiHCl(CH₃)₂", "note": "F* + SiHCl(CH₃)₂ → Cl* + SiHF(CH₃)₂.", "r²SCAN+rVV10": -1.1, "HSE06-D3(BJ)": -1.07, "rev-vdW-DF2": -0.94, "RPBE": -0.08, "ωB97M-V": -1.05}], "agreement": {"margin": 0.03, "all methods but RPBE": {"on_each_member's_sign": {"agree": 7, "disagree": 0}, "on_each_pair's_order": {"agree": 16, "disagree": 0, "too_close_to_tell": 5}}, "all methods": {"on_each_member's_sign": {"agree": 3, "disagree": 4}, "on_each_pair's_order": {"agree": 15, "disagree": 2, "too_close_to_tell": 4}}, "HSE06-D3(BJ) against r²SCAN+rVV10": {"on_each_member's_sign": {"agree": 7, "disagree": 0}, "on_each_pair's_order": {"agree": 16, "disagree": 0, "too_close_to_tell": 5}, "mean_difference": 0.0614, "mean_absolute_difference_as_percent_of_the_mean_size": 6.1, "mean_absolute_difference_in_changes_between_members_as_percent_of_their_mean_size": 16.6}, "rev-vdW-DF2 against r²SCAN+rVV10": {"on_each_member's_sign": {"agree": 7, "disagree": 0}, "on_each_pair's_order": {"agree": 16, "disagree": 0, "too_close_to_tell": 5}, "mean_difference": 0.194, "mean_absolute_difference_as_percent_of_the_mean_size": 19.4, "mean_absolute_difference_in_changes_between_members_as_percent_of_their_mean_size": 18.4}, "ωB97M-V against r²SCAN+rVV10": {"on_each_member's_sign": {"agree": 7, "disagree": 0}, "on_each_pair's_order": {"agree": 18, "disagree": 0, "too_close_to_tell": 3}, "mean_difference": 0.0243, "mean_absolute_difference_as_percent_of_the_mean_size": 2.4, "mean_absolute_difference_in_changes_between_members_as_percent_of_their_mean_size": 8.3}, "RPBE against r²SCAN+rVV10": {"on_each_member's_sign": {"agree": 3, "disagree": 4}, "on_each_pair's_order": {"agree": 15, "disagree": 1, "too_close_to_tell": 5}, "mean_difference": 1.12, "mean_absolute_difference_as_percent_of_the_mean_size": 112.0, "mean_absolute_difference_in_changes_between_members_as_percent_of_their_mean_size": 43.8}}}, {"quantity": "the reaction energy, in eV", "methods_and_checks": ["A model of a step in thermal atomic layer etching. Materials and reagents are varied systematically, so this pair needn't be a known or workable etch. A star marks what is bound to the surface. Each gas is the one written molecule, though some would condense or form dimers, as those of Al and Ga do strongly. Plane-wave PAW DFT on slabs in the DFT code, with no zero-point terms. A learned potential proposed the structures, r²SCAN+rVV10 converged them, and any other method is a single point on those. This sort missed our check against the temperatures at which chlorosilanes begin to exchange Cl for F on fluoride powders, which tests only an order. Over 14 cases, the path's highest point over the free reagent in r²SCAN+rVV10 put 16 of 22 like pairs (73%) in the measured order, where the mark was 75% and chance gives 50%. No other reagent or sort of surface was tested. Si(CH₃)₄, which doesn't react, lay above SiCl₄ on 5 of the 5 fluorides that have both values, where the mark was 5 of 6. No single step's measured barrier was found. RPBE has no dispersion term, so can put a state that dispersion binds, as it does a large adsorbed molecule, far too high. The methods' agreement is therefore also counted without it. A search with twice the effort and another seed led DFT to a highest saddle or a product over 0.1 eV lower in 8 of 28 repeated cases (by up to 1.19 eV), and to another sort of outcome in 3. On bare oxides alone, it found a lower one in 4 of 7. "], "members": [{"member": "SiCl(CH₃)₃", "note": "F* + SiCl(CH₃)₃ → Cl* + SiF(CH₃)₃. Its own record lists a doubt.", "r²SCAN+rVV10": -0.08, "HSE06-D3(BJ)": -0.08, "rev-vdW-DF2": -0.04, "RPBE": -0.04, "ωB97M-V": -0.09}, {"member": "SiCl₂(CH₃)₂", "note": "F* + SiCl₂(CH₃)₂ → Cl* + SiFCl(CH₃)₂. Its own record lists a doubt.", "r²SCAN+rVV10": -0.16, "HSE06-D3(BJ)": -0.15, "rev-vdW-DF2": -0.11, "RPBE": -0.11, "ωB97M-V": -0.17}, {"member": "SiCl₃(CH₃)", "note": "F* + SiCl₃(CH₃) → Cl* + SiFCl₂(CH₃). Its own record lists a doubt.", "r²SCAN+rVV10": -0.21, "HSE06-D3(BJ)": -0.19, "rev-vdW-DF2": -0.15, "RPBE": -0.15, "ωB97M-V": -0.22}, {"member": "SiCl₄", "note": "F* + SiCl₄ → Cl* + SiFCl₃. The surface after is in the lowest form that was found with the ligand on that atom, and not the path's own. Its own record lists a doubt.", "r²SCAN+rVV10": -0.23, "rev-vdW-DF2": -0.16, "RPBE": -0.16, "HSE06-D3(BJ)": -0.21, "ωB97M-V": -0.24}, {"member": "SiFCl₃", "note": "F* + SiFCl₃ → Cl* + SiF₂Cl₂. The surface after is in the lowest form that was found with the ligand on that atom, and not the path's own. Its own record lists a doubt.", "r²SCAN+rVV10": -0.24, "rev-vdW-DF2": -0.18, "RPBE": -0.16, "HSE06-D3(BJ)": -0.23, "ωB97M-V": -0.25}, {"member": "SiF₂Cl₂", "note": "F* + SiF₂Cl₂ → Cl* + SiF₃Cl. The surface after is in the lowest form that was found with the ligand on that atom, and not the path's own. Its own record lists a doubt.", "r²SCAN+rVV10": -0.24, "rev-vdW-DF2": -0.19, "RPBE": -0.17, "HSE06-D3(BJ)": -0.25, "ωB97M-V": -0.26}, {"member": "SiHCl(CH₃)₂", "note": "F* + SiHCl(CH₃)₂ → Cl* + SiHF(CH₃)₂. The surface after is in the lowest form that was found with the ligand on that atom, and not the path's own.", "r²SCAN+rVV10": -0.08, "rev-vdW-DF2": -0.05, "RPBE": -0.03, "HSE06-D3(BJ)": -0.07, "ωB97M-V": -0.09}], "agreement": {"margin": 0.03, "all methods but RPBE": {"on_each_member's_sign": {"agree": 7, "disagree": 0}, "on_each_pair's_order": {"agree": 14, "disagree": 0, "too_close_to_tell": 7}}, "all methods": {"on_each_member's_sign": {"agree": 6, "disagree": 0, "too_close_to_tell": 1}, "on_each_pair's_order": {"agree": 14, "disagree": 0, "too_close_to_tell": 7}}, "HSE06-D3(BJ) against r²SCAN+rVV10": {"on_each_member's_sign": {"agree": 7, "disagree": 0}, "on_each_pair's_order": {"agree": 14, "disagree": 0, "too_close_to_tell": 7}, "mean_difference": 0.00857, "mean_absolute_difference_as_percent_of_the_mean_size": 6.5, "mean_absolute_difference_in_changes_between_members_as_percent_of_their_mean_size": 14.9}, "rev-vdW-DF2 against r²SCAN+rVV10": {"on_each_member's_sign": {"agree": 7, "disagree": 0}, "on_each_pair's_order": {"agree": 14, "disagree": 0, "too_close_to_tell": 7}, "mean_difference": 0.0514, "mean_absolute_difference_as_percent_of_the_mean_size": 29.0, "mean_absolute_difference_in_changes_between_members_as_percent_of_their_mean_size": 19.5}, "ωB97M-V against r²SCAN+rVV10": {"on_each_member's_sign": {"agree": 7, "disagree": 0}, "on_each_pair's_order": {"agree": 14, "disagree": 0, "too_close_to_tell": 7}, "mean_difference": -0.0114, "mean_absolute_difference_as_percent_of_the_mean_size": 6.5, "mean_absolute_difference_in_changes_between_members_as_percent_of_their_mean_size": 3.4}, "RPBE against r²SCAN+rVV10": {"on_each_member's_sign": {"agree": 6, "disagree": 0, "too_close_to_tell": 1}, "on_each_pair's_order": {"agree": 14, "disagree": 0, "too_close_to_tell": 7}, "mean_difference": 0.06, "mean_absolute_difference_as_percent_of_the_mean_size": 33.9, "mean_absolute_difference_in_changes_between_members_as_percent_of_their_mean_size": 20.7}}}]}